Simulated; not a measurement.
{"formula": "Mn(OH)Br", "space_group": "P6_3mc", "property": "electric field gradients and quadrupole couplings", "method": {"name": "r²SCAN+U+rVV10 (U = 1.7 eV on Mn)", "program": "dft", "known_error": "In our tests on 74 crystals, none a known magnet or with a U, 83 quadrupole couplings lay typically 10% from the measured ones, but small ones can be far off, and in four salts with nearly degenerate d orbitals Fe's Mössbauer splittings were mostly 1.6 to 3 times too large."}, "notes": ["The gradients are for atoms at rest. Vzz is the tensor's principal value of largest size. A coupling is the size of eQVzz/h, for the isotope's tabulated quadrupole moment Q (Stone, IAEA, INDC(NDS)-0833, 2021).", "The gradients are those of the magnetic state, whose order, uneven filling of the orbitals or slight distortion can give a site a gradient or an asymmetry that the structure's symmetry forbids. Where it makes a site's atoms differ, the largest is given. An NQR line leaves out the hyperfine field of that order, which would split it.", "Our tests had no ²H. Where water or a CH₃, NH₃ or NH₄ group turns, a measured coupling is an average, and can be far smaller.", "The remaining notes are on the crystal's structure and ground state.", "In our tests on oxides of divalent Mn or Ni, the gap in r²SCAN with a U was mostly too narrow, by up to 1.8 eV.", "r²SCAN+U+rVV10 can choose the wrong magnetic order, or give one to a crystal that really has none."], "caution": "The crystal's structure or ground state is in some doubt; see the notes after the results.", "structure": {"cell": {"a": 3.596, "c": 10.462}, "sites": [["Mn", "2b", "1/3", "2/3", 0], ["O", "2a", 0, 0, 0.0676], ["H", "2a", 0, 0, 0.1604], ["Br", "2b", "1/3", "2/3", 0.326]], "relaxed_in": "r²SCAN+U+rVV10 (U = 1.7 eV on Mn)", "starting_structure": "a calculated one from the Alexandria database"}, "values": {"sites": {"Mn": {"Vzz_1e21_V_per_m2": 4.1, "asymmetry": 0.0, "isotope": "55Mn", "quadrupole_coupling_size_MHz": 32.7, "highest_NQR_line_MHz": 9.82}, "O": {"Vzz_1e21_V_per_m2": 9.62, "asymmetry": 0.0, "isotope": "17O", "quadrupole_coupling_size_MHz": 5.95, "highest_NQR_line_MHz": 1.79}, "H": {"Vzz_1e21_V_per_m2": 4.07, "asymmetry": 0.0, "isotope": "2H", "quadrupole_coupling_size_MHz": 0.281, "highest_NQR_line_MHz": 0.211}, "Br": {"Vzz_1e21_V_per_m2": 10.3, "asymmetry": 0.0, "Vzz_axis": "along c", "isotope": "79Br", "quadrupole_coupling_size_MHz": 77.0, "highest_NQR_line_MHz": 38.5}}}, "ground_state": {"method": "r²SCAN+U+rVV10", "program": "dft", "energy_above_hull_meV_per_atom": 36, "magnetic_order": "antiferromagnetic"}, "notes_on_the_results": {"notes": ["By Löwdin's projections, Br's p orbital along the axis of Vzz holds 1.84 electrons, and the two across it 1.89 each on average. These counts move charge from anions to cations, so they compare only between sites with like neighbours, and to about 0.03 electron. In our tests an imbalance of under 0.2 electron followed the gradient poorly.", "The remaining notes are on the crystal's structure and ground state.", "The crystal lies 36 meV per atom above another structure of this formula, one from our own calculations in space group C2/m.", "In rougher runs, whose k-points may differ, another magnetic order lies only 1.0 meV per Mn above the one that is given, and has a gap in r²SCAN+U+rVV10 that is about 0.3 eV wider."]}, "run_times": {"this_property": ["r²SCAN+U+rVV10 single point with electric field gradients (8 atoms, 576 k-points, spin-polarised): 24 s on 16 vCPUs (Intel Xeon).", "r²SCAN+U+rVV10 single point (8 atoms, 576 k-points, spin-polarised): 25 s on 16 vCPUs (Intel Xeon).", "Together these used 13 vCPU-minutes."]}}